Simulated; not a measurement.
{"formula": "ScAuSn", "space_group": "F-43m", "property": "point defect", "of": {"defect": "Tm on Sc's site"}, "method": {"name": "HSE06 supercell at one k-point, with the atoms held where r²SCAN left them after a search in PBEsol, and corrected for its size, with the 4f electrons of Tm held in the core, as many as Tm³⁺ has", "program": "VASP 6.6.1, with our DFT code for the band gap and the permittivities, and pydefect 0.10.1 for the correction", "known_error": "This sort of defect wasn't checked systematically, but donors' levels deeper than 0.1 eV were 0.3 eV from measured ones on average, and anion vacancies' 0.5 eV; any level at which the 4f shell of Tm gains or loses an electron is missing, and so is any charge that needs one."}, "notes": ["The 4f electrons of Tm are held in the core, so any band edge, level or trapping that they would bring is left out.", "An electron that might trap itself beside it wasn't sought. Only the nearest neighbours are listed, so longer bonds may be left out.", "The remaining notes are on the crystal's structure and ground state.", "In an intermetallic compound, boride, carbide or silicide of a transition metal, the gap in r²SCAN can be too wide as well as too narrow.", "With spin–orbit coupling a gap in r²SCAN is usually too narrow, so it needn't be nearer the real one than the gap without."], "values": {"host_band_gap_eV": 0.31, "stable_charges": [0], "transition_levels": []}, "structure": {"cell": {"a": 6.464}, "sites": [["Sc", "4a", 0, 0, 0], ["Au", "4c", 0.25, 0.25, 0.25], ["Sn", "4b", 0.5, 0.5, 0.5]], "relaxed_in": "r²SCAN", "starting_structure": "a measured one from the Crystallography Open Database"}, "ground_state": {"method": "r²SCAN", "program": "our DFT code", "energy_above_hull_meV_per_atom": 0, "magnetic_order": "none"}, "notes_on_the_results": {"notes": ["Charges from +2 to −2 were calculated, in a supercell of 48 atoms whose images lie 11.2 Å apart. There, at one mean-value k-point, away from Γ, VASP relaxed 15 defect structures with PBEsol, and then, with r²SCAN, the best at each charge that the defect held. A relaxation stops, often at its first step in the second functional, once it is predicted to gain under 4 meV more in the first or 8 meV in the second, and that gain is counted. One that runs out of steps may have up to 50 meV left. The size correction (after Kumagai and Oba) uses a static permittivity of 19.9.", "VASP then ran HSE06 on one of the defect's structures and on the perfect cell, with the atoms held. Those are the states that were stable in r²SCAN or might become so, and the hybrid hasn't tested any other charge. The valence-band top is the perfect cell's highest level, moved by r²SCAN's step from its k-point to the true top, and the gap of 0.3 eV is HSE06's by our DFT code. These values leave out spin–orbit coupling, which narrows the ground state's gap by 0.14 eV.", "The defect is neutral at every Fermi level, with no level found in the gap. No positive state was found to be stable in the gap. No negative state was found to be stable in the gap.", "Counting from the valence-band top, the study from r²SCAN's energies, in the same gap, has no level in the gap.", "At a charge of 0, it has 4 Au at 2.84 Å and 6 Sn at 3.25 Å, where Sc had 4 Au at 2.80 Å and 6 Sn at 3.23 Å."]}, "run_times": {"this_property": ["Our DFT code, r²SCAN single point (3 atoms, 5×5×5 k-mesh): 7 s on 4 vCPUs (AMD EPYC).", "Our DFT code, HSE06 single point with band energies (3 atoms, 6×6×6 k-mesh, bands at 1 k-point): 11 s on 16 vCPUs (AMD EPYC).", "Our DFT code, r²SCAN single point with band energies (3 atoms, 7×7×7 k-mesh, bands at 4 k-points): 8 s on 4 vCPUs (AMD EPYC).", "Our DFT code, r²SCAN DFPT Γ-point phonons, permittivity and Born charges with their ground state (3 atoms, 7×7×7 k-mesh, further k-points of its own for the field's response): 19 s on 4 vCPUs (AMD EPYC).", "pydefect, finite-size charge corrections, 12 runs: 2 to 3 s each on 4 vCPUs, summing to 25 s.", "Its runs, timed or not, include those on the perfect crystal, and the semilocal search for the defect's structures."]}}